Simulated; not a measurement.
{"formula": "C6H5AgN2O2S", "space_group": "P2_1/c", "property": "spin–orbit splittings at the band edges", "method": {"name": "r²SCAN with spin–orbit coupling", "program": "dft", "known_error": "In our tests on 11 semiconductors with no atom heavier than tellurium, r²SCAN's split-off energies were typically 5% under the measured ones (in Carrier and Wei, arXiv:cond-mat/0403409), while its gaps are usually too narrow, and its spin splittings have had only one test against measurement (Sakano et al., arXiv:1205.3005)."}, "notes": ["The bands, and so the gap, were made self-consistent with spin–orbit coupling, with no atom moved.", "The crystal has an inversion, which with time reversal keeps every level twofold, so no band's spins are split.", "Coordinates of k are in the reciprocal axes of the conventional cell.", "The remaining notes are on the crystal's structure and ground state.", "r²SCAN+rVV10 puts Cu's and Ag's filled d levels too high, so such a compound's gap is typically 0.6 to 1.1 eV too narrow, and can close."], "values": {"r²SCAN_gap_without_the_coupling_eV": 2.56, "r²SCAN_gap_with_the_coupling_eV": 2.55, "valence_top_at": "near k = (0.29, 0, 0.38)", "conduction_bottom_at": "zone-boundary point k = (0.5, 0, 0)", "valence_spin_splitting_meV": 0, "valence_spin_splitting_coefficient_α_eV_Å": 0, "conduction_spin_splitting_meV": 0, "conduction_spin_splitting_coefficient_α_eV_Å": 0}, "structure": {"cell": {"a": 9.902, "b": 10.661, "c": 6.661, "beta": 100.28}, "sites": [["Ag", "4e", 0.0751, 0.0283, 0.3332], ["C", "4e", 0.1629, 0.7484, 0.9163], ["C", "4e", 0.2274, 0.2447, 0.8553], ["C", "4e", 0.2382, 0.6433, 0.3917], ["C", "4e", 0.2788, 0.1108, 0.844], ["C", "4e", 0.3474, 0.6298, 0.8674], ["C", "4e", 0.4207, 0.7386, 0.8482], ["O", "4e", 0.1075, 0.2393, 0.3936], ["O", "4e", 0.3075, 0.1704, 0.3243], ["N", "4e", 0.2179, 0.6358, 0.9017], ["N", "4e", 0.3666, 0.6472, 0.3593], ["H", "4e", 0.0585, 0.7468, 0.4442], ["H", "4e", 0.2992, 0.0916, 0.6909], ["H", "4e", 0.3734, 0.0969, 0.9541], ["H", "4e", 0.3893, 0.5369, 0.8529], ["H", "4e", 0.4751, 0.2359, 0.6807], ["S", "4e", 0.1529, 0.001, 0.9033]], "relaxed_in": "r²SCAN+rVV10", "starting_structure": "a measured one from the Crystallography Open Database"}, "ground_state": {"method": "r²SCAN+rVV10", "program": "dft", "energy_above_hull_meV_per_atom": 277, "magnetic_order": "none"}, "notes_on_the_results": {"notes": ["Without the coupling, neither edge is a threefold level that lies clear of the other bands, so no split-off energy is given.", "The remaining notes are on the crystal's structure and ground state.", "Its volume ends 6% smaller than in the measured structure from which it began. The calculation leaves out thermal and zero-point expansion."]}, "run_times": {"this_property": ["r²SCAN single point, 2 runs (68 atoms): 9 s (20 k-points) and 17 s (60 k-points) on 16 vCPUs (AMD EPYC).", "r²SCAN single point with band energies, 3 runs (68 atoms, 20 k-points): from 15 s (bands at 10 k-points) to 33 s (bands at 58 k-points) on 16 vCPUs (AMD EPYC), summing to 72 s.", "r²SCAN+SOC single point with band energies (68 atoms, 20 k-points, with a search for the band edges over many further k-points): 54 s on 16 vCPUs (AMD EPYC).", "Together these used 41 vCPU-minutes."]}}